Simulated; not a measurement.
{"formula": "Sr2BiSbO6", "space_group": "Pn-3", "property": "orbital make-up of the electronic states", "method": {"name": "r²SCAN, with Löwdin's projections of the states", "program": "our DFT code", "known_error": "In our tests on 61 crystals, our DFT code and VASP agreed within 0.05 eV on a centre and 1 point on a share nine times in ten, but another choice of orbitals often changes a share by 10 to 60% of itself, and typically moves a centre by 0.1 eV, or by 0.3 for an early metal's d and 0.7 for a metal's p."}, "notes": ["Our DFT code projects the states on free atoms' orbitals, made orthogonal by Löwdin's method, and our own script averages over energy, so counts and shares are approximate.", "A shell's centre is the mean energy of the middle 80% of its filled states, over all its element's atoms, and its marks are the means around their 10% and 90% points. Its count includes its share of the bonds, so a formally empty shell has one too.", "What a shell has below the lowest energy that is counted, as in the 2s bands of N, O and F, is left out, so its count can be short.", "Energies are from the valence-band top, and states are counted down to −12 eV, or −17 for Bi 6s and Sb 5s. A shell may have gaps between its marks, so its centre is a mean and needn't be a level. Weight in a distant band can pull a mark far out, and the centre too.", "The shares of the highest filled and the lowest empty state are means over any states that are degenerate with them. Those within 0.3 eV can differ, since a flatter band nearby can outweigh that state.", "The rest of the states lies in shells that aren't named, such as most elements' outer s, or in no orbital, as between the atoms. Most metals' empty p shells aren't projected on, so their neighbours' counts and shares take in part of that weight.", "The empty d shell of Sr is projected on for the shares, and not for the counts.", "The d shell of Sr is wide enough to take in part of the neighbours' states, so its weight in the filled states can be too high.", "These states are calculated without spin–orbit coupling, which would split Bi 6p and Sb 5p.", "The remaining notes are on the crystal's structure and ground state.", "With spin–orbit coupling a gap in r²SCAN is usually too narrow, so it needn't be nearer the real one than the gap without."], "caution": "The crystal's structure or ground state is in some doubt; see the notes after the results.", "structure": {"origin_choice": 2, "cell": {"a": 8.415}, "sites": [["Sr", "2a", 0.25, 0.25, 0.25], ["Sr", "6d", 0.25, 0.75, 0.75], ["Bi", "4b", 0, 0, 0], ["Sb", "4c", 0.5, 0.5, 0.5], ["O", "24h", 0.0348, 0.5423, 0.7695]], "relaxed_in": "r²SCAN", "starting_structure": "a calculated one from the Materials Project"}, "values": {"filled_shells": {"Bi 6s": {"electrons_per_atom": 1.8, "centre_eV": -8.09, "lower_mark_eV": -10.9, "upper_mark_eV": -0.4}, "Bi 6p": {"electrons_per_atom": 1.3, "centre_eV": -4.65, "lower_mark_eV": -6.9, "upper_mark_eV": -2.8}, "Sb 5s": {"electrons_per_atom": 0.7, "centre_eV": -8.44, "lower_mark_eV": -10.7, "upper_mark_eV": -5.7}, "Sb 5p": {"electrons_per_atom": 1.1, "centre_eV": -5.11, "lower_mark_eV": -6.5, "upper_mark_eV": -3.1}, "O 2p": {"electrons_per_atom": 5.2, "centre_eV": -2.86, "lower_mark_eV": -5.8, "upper_mark_eV": -1.4}}, "shares_within_0.3_eV_of_the_valence_band_top_percent": {"O 2p": 72, "Bi 6s": 22, "Sb 5p": 1, "Sr 4d": 1, "the rest": 4}, "shares_within_0.3_eV_of_the_conduction_band_bottom_percent": {"Bi 6p": 36, "Sb 5s": 21, "O 2p": 20, "Sr 4d": 5, "Sb 5p": 1, "the rest": 18}, "shares_of_the_highest_filled_state_percent": {"O 2p": 73, "Bi 6s": 22, "Sb 5s": 1, "the rest": 3}, "shares_of_the_lowest_empty_state_percent": {"Bi 6p": 37, "Sb 5s": 22, "O 2p": 19, "Sr 4d": 4, "the rest": 18}}, "ground_state": {"method": "r²SCAN", "program": "our DFT code", "energy_above_hull_meV_per_atom": 41, "magnetic_order": "none"}, "notes_on_the_results": {"notes": ["The remaining notes are on the crystal's structure and ground state.", "Another structure of this formula, one from Alexandria in space group P2_1/c, lies 37 meV per atom below the crystal.", "The ground state's band edges weren't searched for again with spin–orbit coupling, so its gap with that may be too wide.", "Without spin–orbit coupling, a wide gap in r²SCAN of an oxide of Bi is typically within about 10% of the measured edge of absorption."]}, "run_times": {"this_property": ["Our DFT code, r²SCAN single point with density of states, 2 runs (40 atoms, 3×3×3 k-mesh, 7×7×7 k-mesh for the density of states): 25 to 57 s each on 16 vCPUs.", "Of these, the runs added for the analysis of the shells (methods run: r²SCAN) used 15 vCPU-minutes.", "Of these, the runs added for the analysis of the band edges (methods run: r²SCAN) used 6.7 vCPU-minutes.", "A calculation may also rest on runs that weren't added for it."]}}